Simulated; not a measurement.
{"formula": "C14H8I2N4", "space_group": "P2_1/c", "property": "band gap", "method": {"name": "HSE06, without phonons or spin–orbit coupling, but for the values that name the coupling", "program": "dft", "known_error": ""}, "notes": ["The change that spin–orbit coupling makes to the gap is from HSE06 made self-consistent with it."], "structure": {"cell": {"a": 4.157, "b": 6.76, "c": 27.107, "beta": 99.11}, "sites": [["C", "4e", 0.0273, 0.0198, 0.1576], ["C", "4e", 0.0483, 0.2517, 0.0961], ["C", "4e", 0.103, 0.6072, 0.8785], ["C", "4e", 0.1267, 0.6494, 0.314], ["C", "4e", 0.1922, 0.6599, 0.8328], ["C", "4e", 0.3485, 0.5163, 0.8061], ["C", "4e", 0.4582, 0.5709, 0.0113], ["H", "4e", 0.0872, 0.6295, 0.6708], ["H", "4e", 0.1215, 0.2136, 0.5603], ["H", "4e", 0.1505, 0.4606, 0.8939], ["H", "4e", 0.1961, 0.6048, 0.2789], ["N", "4e", 0.1127, 0.0694, 0.1138], ["N", "4e", 0.4742, 0.1047, 0.2858], ["I", "4e", 0.3198, 0.7071, 0.5532]], "relaxed_in": "r²SCAN+rVV10", "starting_structure": "a measured one from the Crystallography Open Database"}, "values": {"band_gap_eV": 3.12, "gap_type": "direct", "valence_top_at": "Γ", "conduction_bottom_at": "Γ", "least_direct_gap_eV": 3.12, "band_gap_with_spin_orbit_eV": 2.85, "least_direct_gap_with_spin_orbit_eV": 2.85}, "ground_state": {"method": "r²SCAN+rVV10", "program": "dft", "energy_above_hull_meV_per_atom": 462, "band_gap_eV": 2.29, "band_gap_with_spin_orbit_eV": 2.05, "magnetic_order": "none"}, "notes_on_the_results": {"notes": ["The remaining notes are on the crystal's structure and ground state.", "Its volume ends 9% smaller than in the measured structure from which it began. The calculation leaves out thermal and zero-point expansion."]}, "run_times": {"this_property": ["HSE06 single point with band energies (56 atoms, 18 k-points, bands at 6 k-points): 75 s on 32 vCPUs (Intel Xeon).", "HSE06 single point (56 atoms, 12 k-points): 31 s on 32 vCPUs (Intel Xeon).", "HSE06+SOC single point (56 atoms, 12 k-points): 2.8 min on 32 vCPUs (Intel Xeon).", "Together these used 2.4 vCPU-hours."]}}